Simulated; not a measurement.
{"formula": "MgV(CO3)2", "space_group": "R-3", "property": "Bader charges", "method": {"name": "r²SCAN+U (U = 1 eV on V), with Bader's analysis of the density", "program": "our DFT code", "known_error": "In our tests on over 100 crystals, our DFT code's and VASP's mean charges of an element differed by 0.01 e in the median, and by about 0.3 e at most, in perchlorates, where our DFT code's match a calculation with all the electrons."}, "notes": ["A Bader charge is not an oxidation state: in a salt it's usually smaller, and in an alloy it also counts how the atoms share the space.", "Our own script averages the atoms' charges, and gives any maximum of the density on a bond between two like atoms of a non-metal or metalloid to those atoms.", "The remaining notes are on the crystal's structure and ground state.", "In our tests on oxides, the gap in r²SCAN with a U missed measured ones by 0.5 eV on average, and was about as often too wide as too narrow.", "r²SCAN+U can choose the wrong magnetic order, or give one to a crystal that really has none."], "values": {"mean_charges_e": {"Mg": 1.78, "V": 1.59, "C": 2.39, "O": -1.36}, "mean_basin_volumes_Å3": {"Mg": 4.7, "V": 10.2, "C": 2.8, "O": 12.5}}, "structure": {"cell": {"a": 4.689, "c": 15.048}, "sites": [["Mg", "3a", 0, 0, 0], ["V", "3b", 0, 0, 0.5], ["C", "6c", 0, 0, 0.2515], ["O", "18f", 0.0085, 0.2782, 0.7487]], "relaxed_in": "r²SCAN+U (U = 1 eV on V)", "starting_structure": "a calculated one from the Open Quantum Materials Database"}, "ground_state": {"method": "r²SCAN+U", "program": "our DFT code", "energy_above_hull_meV_per_atom": 15, "magnetic_order": "antiferromagnetic"}, "run_times": {"this_property": ["Our DFT code, r²SCAN+U single point with Bader charges (20 atoms, 224 k-points, spin-polarised): 53 s on 16 vCPUs (AMD EPYC)."]}}